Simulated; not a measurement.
{"formula": "ScRh6Ir", "space_group": "P4/mmm", "property": "electric field gradients and quadrupole couplings", "method": {"name": "r²SCAN", "program": "dft", "known_error": "These runs use's own PAW data, which differ from the ground state's."}, "notes": ["The gradients are for atoms at rest. Vzz is the tensor's principal value of largest size. A coupling is the size of eQVzz/h, for the isotope's tabulated quadrupole moment Q (Stone, IAEA, INDC(NDS)-0833, 2021). A site's number counts its element's sites in the structure's order.", "Spin–orbit coupling is left out, which can move the gradients at and beside Ir. In our tests it moved some heavy elements' by next to nothing, and Bi's in Bi₂Se₃ by over half."], "caution": "Some of these results are doubtful; see the notes after them.", "structure": {"cell": {"a": 5.432, "c": 3.884}, "sites": [["Sc", "1a", 0, 0, 0], ["Rh", "2f", 0, 0.5, 0], ["Rh", "4k", 0.2573, 0.2573, 0.5], ["Ir", "1c", 0.5, 0.5, 0]], "relaxed_in": "r²SCAN", "starting_structure": "a calculated one from the Alexandria database"}, "values": {"sites": {"Sc": {"Vzz_1e21_V_per_m2": -0.82, "asymmetry": 0.0, "isotope": "45Sc", "quadrupole_coupling_size_MHz": 4.36, "highest_NQR_line_MHz": 0.934}, "Rh1": {"Vzz_1e21_V_per_m2": 2.7, "asymmetry": 0.85}, "Rh2": {"Vzz_1e21_V_per_m2": -1.81, "asymmetry": 0.19}, "Ir": {"Vzz_1e21_V_per_m2": 7.75, "asymmetry": 0.0, "Vzz_axis": "along c", "isotope": "191Ir", "quadrupole_coupling_size_MHz": 153, "highest_NQR_line_MHz": 76.5}}}, "ground_state": {"method": "r²SCAN", "program": "dft", "energy_above_hull_meV_per_atom": 86, "magnetic_order": "none"}, "notes_on_the_results": {"notes": ["By Löwdin's projections in the DFT code, Ir's d orbitals hold 7.81 electrons, and dxy + dx²−y² − (dxz + dyz)/2 − dz² is +0.06, with z along the axis of Vzz. These counts move charge from anions to cations, so they compare only between sites with like neighbours, and to about 0.03 electron. A positive imbalance makes Vzz more positive, but uneven p orbitals, which aren't counted, often outweigh it.", "The gradient at Ir is less sure than the known error says.", "At Sc, Rh1 and Rh2, a coarser mesh of k-points may change the gradient by up to a quarter, or by 0.04 × 10²¹ V/m² where it is small.", "Where the asymmetry is near 1, Vzz's sign and axis say little.", "The remaining notes are on the crystal's structure and ground state.", "The crystal lies 86 meV per atom above another structure of this formula, one from OQMD in space group Fm-3m."]}, "run_times": {"this_property": ["r²SCAN single point with electric field gradients (8 atoms, 3,388 k-points): 1.8 min on 4 vCPUs (Intel Xeon).", "r²SCAN single point with electric field gradients on a coarser k-mesh as a check (8 atoms, 1,568 k-points): 63 s on 4 vCPUs (Intel Xeon).", "r²SCAN single point (8 atoms, 784 k-points): 38 s on 4 vCPUs (Intel Xeon).", "Together these used 14 vCPU-minutes."]}}